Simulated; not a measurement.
{"film": "MoSi2", "face": "tetragonal MoSi₂(112)", "precursor": "Mo(C6H6)2", "co_reactants": ["SiH4", "H2"], "abbreviations": {"C6H6": "benzene, C6H6"}, "about": "A calculated cycle of thermal atomic layer deposition (ALD), in growth on one face of the film itself, so it says nothing of nucleation on another material. Its values are calculated, and use a measurement only where they say so. The precursor and the process may never have been tried, and volatility wasn't calculated. * marks an adsorbed species, (g) a gas and (s) a solid. Formulas show which atoms are joined, and no multiple bonds.", "caveat": "In rev-vdW-DF2's tests of this slab with Cl, CO and an adatom, a finer k-mesh than the energies' moved an energy of adsorption by up to 0.02 eV (1.8%), a wider cell (where the site was the same) by 0.03 eV (2.3%), and more held layers by 0.09 eV (7.4%), where the percentages are of those energies' mean size. Its outer atoms shift off their symmetric places, in patterns that lie within 0.02 eV a cell of one another. The film is taken to be this form of the crystal, though it may grow in another, or be amorphous.", "series": ["Thermal ALD on tetragonal MoSi₂(112) with SiH4 and then H2, in which the metal's precursor changes", "Thermal ALD on tetragonal MoSi₂(112) from Mo(C6H6)2, in which the co-reactant changes", "Thermal ALD from Mo(C6H6)2 and SiH4 and then H2, in which the film or its face changes"], "conditions": "Mo(C6H6)2 at 10 Pa for 2 s, then SiH4 at 100 Pa for 10 s, then H2 at 100 Pa for 10 s, each followed by 5 s in vacuum.", "method": {"slab": "The slab was cut from the crystal at rev-vdW-DF2's lattice (a = 3.215, c = 7.867 Å), and is 8.3 Å thick, with its lowest 57% of atoms held and Si outermost. In rev-vdW-DF2 it had the lowest surface energy of 19 endings of 9 low-index faces that aren't polar, each in its smallest cell, at chemical potentials midway between those of the film's equilibria with its two neighbouring solids.", "dft": "Plane-wave PAW DFT in our DFT code. Each adsorbed fragment and each step was calculated alone on a slab about 11 to 14 Å wide. Learned potentials proposed poses and paths, and rev-vdW-DF2 gave the structures and the adsorbates' harmonic vibrations. r²SCAN+rVV10, optB88-vdW and RPBE are single points on those. optB88-vdW is close kin to rev-vdW-DF2, so their agreement shows little. RPBE has no dispersion, and can leave a molecule unbound on those structures, which acts as a false barrier to its landing, so its kinetics means little for bulky precursors.", "network": "The steps were listed by rule: the loss of each ligand, the scissions of small fragments, chosen transfers of H and of ligands, and the ways to volatile products. A step outside that list may be faster. A metal complex or silane that any of our cycles doses is taken only in the pose in which it lands, even where a step makes it on the face. Some have a form that is lower by 0.2 to about 2 eV, so such a step can be far too slow. A larger ligand breaks down only by the one or two routes that a rough search with the learned potential PET-MAD found easiest, and takes H in one order. That choice matters: for one Ru precursor, adding other cycles' carbon fragments cut the growth 7 to 600 times, and the precursor's own deposition thousands of times.", "rates": "Harmonic transition-state theory, on the adsorbates' own modes less a saddle's lowest, with those under 50 cm⁻¹ raised to that, and ideal gases with their full entropy. There's no tunnelling, and equivalent paths count once. Diffusion and a molecule's landing in its adsorbed state are assumed to have no barrier. An atom joins or leaves a solid, with no barrier, as a bare adatom. On a flat face a lone one usually lies well above the solid, so the last ligand may leave more easily at a real step or island. A metal atom can also do so with one of the face's O, as at a kink, and in a further run with one halogen. Either can give etching, which may or may not be real. Where DFT's layers of a compound film's own elements, or of Al or Zn, gather into islands, atoms also pass straight between those and the solids, which can speed etching as well as growth, though a step's values are a lone adatom's. Other atoms first have to leave theirs.", "simulation": "Our own mean-field rate equations, with 15 sites a nm² and nothing fitted to measurements, ran from the clean face for up to 100 cycles. Residues can go on building up for thousands, so even a growth that isn't marked as still changing may later fall, or stop. By-products never return, one with a metal, Si or B but no C or H leaves no faster than its vapour pressure in that functional allows (where it isn't also a reactant, and the calculated solids and 100 Pa of O2 can make it up; RPBE's is often many powers of ten above the others', and can give false etching), and the face keeps its structure. In a cycle, residues stay on top and block the face, and a solid that their chemical potentials favour is only noted. The precursor was also run by itself, on the steps that all its cycles on this face share, and once more with its metal's carbides, nitrides, oxides and phosphides free to grow and one atomic layer of the film within reach. Any carbon of its own can also become graphite, with no barrier, in a third such run, and in no other. In those three its own O, and its N except on a nitride, are crowded as its other fragments are. No other solid has a surface of its own, so the model can miss the growth of an oxide that ends a real window. The cycles ended sooner only where they repeated exactly, or were very slow to integrate. Any others are marked as still changing if their deposit varied by over 5% plus 0.005 atoms a nm² in the last 30, unless they swing. A swing's mean can depend on the time steps. The metal and each calculated compound of the film's two elements can grow, with no barrier to nucleation or to mixing, though a bare metal atom reaches a compound only through its pure solid, and one atomic layer of the earlier film can react in each cycle, or in the whole of a reactant's run by itself. Many windows rest on that depth. Si or B that nothing takes up stays adsorbed, so its dose limits itself by assumption. Bare foreign adatoms that are under 1e-20 a site name no solid, unless the face also holds islands of them, or bare carbon chains.", "crowding": "A fragment's binding weakens as in DFT's layers of it, or of one with the same two or more atoms other than H, and steeply beyond the densest, which a small cell can make too sharp for a large ligand. Any other, and NH3, is raised by the layer's spreading pressure times its van der Waals footprint, and if it's volatile by at most its binding. Any attraction in DFT's layers is left out, unless single atoms gather into islands. A gas with a calculated vapour pressure counts as volatile above 1e-4 Pa, a sharp switch that can itself start or stop the growth. Only this cycle's own layers lend their curves, so another cycle on this face may crowd the same fragment differently. A molecule that may lie on top of the layer takes almost no room, so one that evaporates slowly can pile up past a layer. A metal complex's saddle is raised as its reactants are, and any other by the mean of its two sides. There are no hydrogen bonds between unlike species, so NH3 and H2O are hindered too much. In 5678 of our rev-vdW-DF2 calculations of a fragment or a saddle in a layer of another, made after this rule was chosen, the mean rise was 0.52 eV, and 0.80 eV by this rule, whose mean error was 0.50 eV (77% of the rises' mean size). 40% of those layers were of O, CO, Cl or F, and 75% on pure metals. A full layer can jam, since a step's products need their whole size in it, which can give a false lack of growth. Growth can be very sensitive to those sizes: making one residue 7% smaller cut one cycle's a hundredfold, and giving fragments that differ only in H their own sizes, in place of one, moved some onsets by over 200 K, in several functionals alike. The model also assumes that H crowds only H, that bare metal atoms crowd only each other, that a co-reactant's own O, N, halogen, Si, B, Al or Zn species crowd only each other (but for O beside a halide or oxide precursor), and that all the rest crowd each other. In DFT's layers those groups do crowd each other. The assumption stands in for a real layer's defects and for reactions on top of it, so the groups' amounts can add up to more than a real face holds. One further run has a single group. Where a layer was calculated in two cells, and its lone fragment binds more strongly in the wider one than in the narrower, that gain is left out, as is any smaller repulsion."}, "checks_against_measurements": ["This model missed our pass mark against published processes (70% of each outcome right, and temperatures within 50 K, better than guessing their median and 75% in order). So did an earlier version, whose cases guided its changes. It ran at its own doses, on flat faces, and is fitted to no case, but wasn't built blind to any. Growth counted, self-limited or not, at any temperature that the paper tried, unless one foreign solid stayed favoured. The figures are rev-vdW-DF2's. Its new cases are too few for a pass. Of 6 processes that grew the metal, it grew it in 3, but all of those are just old cases with one more dose. In 6 that grew an oxide or a nitride, it grew no metal, but nothing else either. For 7 precursors, its temperatures of decomposition were a mean 219 K from the published ones (42% of the absolute temperature; +162 K with its sign), or 120 K (23%; +40 K) if their carbon can become graphite, against 85 K for guessing their median. Many of the published ones are only upper bounds, and one is disputed. On the old cases, which are no test of the changes, it grew the metal in 19 of the 24 that did (RPBE in 4, and rev-vdW-DF2 in 2 if every adsorbate crowds every other), and wrongly in 3 of the 11 that didn't. It was off by 78 K (16%; +58 K) in 18 lowest reported temperatures of growth, against 47 K for guessing, and by 267 K (50%; +255 K) in 8 of decomposition, or 126 K (24%; +37 K) with graphite, against 86 K. Temperatures outside 50 to 650 °C count as those ends, and without graphite 9 of the 15 precursors didn't decompose below 650 °C. Most of the processes that grew the metal burn the ligands of Ru, Rh or Ir, and none confirms the model's growth from a chloride, or of a silicide or an aluminide.", "Against the tabulated enthalpies of 26 whole reactions of 12 precursors (halides, carbonyls and RuO₄), for each molecule of precursor, the mean absolute error was 1.57 eV (47% of the mean size) in rev-vdW-DF2, 1.59 (47%) in r²SCAN+rVV10, 1.94 (57%) in optB88-vdW and 1.76 (52%) in RPBE. Every one was too far uphill in every method, so the methods' spread doesn't show this error. VASP repeated three of them in all but RPBE, and was a further 0.05 to 0.36 eV uphill (2% to 13% of the error). In rev-vdW-DF2, 93 differences between them of over 0.3 eV (5.1 on average) were 15% off, and 95% had the right sign. So rev-vdW-DF2 missed our pass mark (0.5 eV and 15%). For 3 that burn two precursors' ligands, the mean absolute error was 5.53 eV (8.9% of the mean size) in rev-vdW-DF2, 4.46 (7.1%) in r²SCAN+rVV10, 5.67 (9.1%) in optB88-vdW and 4.88 (7.8%) in RPBE. So rev-vdW-DF2 missed our pass mark (the same).", "Against 15 barriers of small molecules on Ru, Rh, Ir and NiAl, derived from measurements (three are those of functionals that match molecular beams, one of them RPBE), the mean absolute error was 0.41 eV (46% of the mean size) in rev-vdW-DF2, 0.50 (55%) in r²SCAN+rVV10, 0.35 (39%) in optB88-vdW and 0.16 (18%) in RPBE. On average rev-vdW-DF2 put the 7 from the gas 0.56 eV (77%) too low, the 5 splittings on the surface 0.29 eV (31%) too low and the 3 recombinations 0.28 eV (22%) too high. In rev-vdW-DF2, 29 differences between them of over 0.2 eV (0.87 on average) were 58% off, and 86% had the right sign. So rev-vdW-DF2 missed our pass mark (0.2 eV and 25%, with differences under 50% off and 85% right in sign). RPBE met it. Trends between faces are barely tested. No measured case had a halogen, a precursor or a large ligand, or was on Mo or a silicide.", "Against 9 binding energies of H, O and small molecules on Ru, Rh and Ir, derived from measurements, the mean absolute error was 0.33 eV (29% of the mean size) in rev-vdW-DF2, 0.49 (43%) in r²SCAN+rVV10, 0.33 (29%) in optB88-vdW and 0.29 (25%) in RPBE. In rev-vdW-DF2, all of them were too strong. RPBE's error is mostly that of NH₃ and two alkanes, which it binds too weakly or not at all. In rev-vdW-DF2, 7 differences between them of over 0.2 eV (0.61 on average) were 25% off, and 100% had the right sign. So rev-vdW-DF2 missed our pass mark (0.2 eV and 25%, with differences under 50% off and 85% right in sign). Trends between faces are barely tested. No measured case had a halogen, a precursor or a large ligand, or was on Mo or a compound."], "this_network": {"fragments": 47, "steps": {"with a saddle": 54, "with no saddle on their lowest proposed path": 1, "with an estimated top": 3}, "layers": 11}, "how_steps_are_given": "Each functional's list is the reaction energy and the barrier (electronic, in eV), and log10 of the rate constant per second at 200, 300 and 400 °C. All are for the bare face, and count from reactants that lie apart, so crowding changes them. A rate is the constant times each reactant's coverage, and a landing's is for one site at its dose's pressure. The bonds and the prefactor are rev-vdW-DF2's, and the prefactor goes with the electronic barrier at 300 °C. The lists of fastest steps rank only scissions, chosen transfers and desorption, and not additions or most other reverse steps, which may be faster.", "cycle": {"simulation": "rev-vdW-DF2's at 400 °C", "outcome": "self-limited growth", "its last cycle's balance for each Mo atom, to two figures, without traces but with side reactions, which an endless supply of gas can make huge": "Mo(C6H6)2(g) + 2 SiH4(g) → MoSi2(s) + 2 C6H6(g) + 4 H2(g)", "route": "One closed route along that cycle's net flows, for one unit of MoSi2. Others run beside it, so its net reaction needn't be the balance. On balance this route takes up no H2.", "net": {"reaction": "Mo(C6H6)2(g) + 2 SiH4(g) → MoSi2(s) + 2 C6H6(g) + 4 H2(g)", "electronic energy, and free energy at 200, 300 and 400 °C with each gas at 1 bar, in eV": {"rev-vdW-DF2": [-3.28, -5.04, -5.38, -5.73], "r²SCAN+rVV10": [-3.3, -5.05, -5.39, -5.75], "optB88-vdW": [-2.95, -4.71, -5.05, -5.4], "RPBE": [-3.23, -4.98, -5.33, -5.68]}, "agreement": "The functionals agree on the sign at 300 °C, where they differ by up to 0.34 eV, or 6% of its mean size.", "by_other_methods": {"about": "Enthalpy at 298 K, partly from measurement. The gases and the solid's free atoms are in each method, in Gaussians, with rev-vdW-DF2's vibrations. The atoms condense by their elements' measured enthalpies of sublimation (CRC Handbook, 2000), and a compound forms from its elements in rev-vdW-DF2. It has no spin–orbit coupling, whose lowering of a heavy atom would put deposition further downhill. No rate or simulation uses it. Against the tabulated enthalpies of 12 reductions of gaseous halides and oxides by H₂, the mean absolute error was 0.46 eV (20% of the mean size) in ωB97M-V, 0.55 (23%) in ωB97M(2) and 0.35 (15%) in CCSD(T). So ωB97M-V missed our pass mark (0.5 eV and 15%). On the 26 reactions by which the slabs' methods were checked, the mean absolute error was 0.72 eV (21% of the mean size) in ωB97M-V, 0.85 (25%) in ωB97M(2) and 0.32 (9.4%) in CCSD(T). On the 3 that burn ligands, the mean absolute error was 1.68 eV (2.7% of the mean size) in ωB97M-V, 1.68 (2.7%) in ωB97M(2) and 0.32 (2.1%) in CCSD(T) (on the 1 that gave a value). No scored case had Rh or Ir.", "enthalpy_at_25_°C_eV": {"CCSD(T)": -3.64, "ωB97M-V": -3.88, "ωB97M(2)": -3.07}}}, "doses": [{"dose": "Mo(C6H6)2", "sum": "Mo(C6H6)2(g) + 2 Si* → MoSi2(s) + 2 C6H6(g)", "steps": [{"step": "Mo(C6H6)2(g) → Mo(C6H6)2*", "rev-vdW-DF2": [-1.04, 0.0, 3.7, 3.7, 3.6], "r²SCAN+rVV10": [-1.11, 0.0, 3.7, 3.7, 3.6], "optB88-vdW": [-1.15, 0.0, 3.7, 3.7, 3.6], "RPBE": [0.18, 0.18, -3.2, -2.6, -2.1]}, {"step": "Mo(C6H6)2* → Mo(cyclo[CCHCHCHCHCH])(C6H6)* + H*", "note": "Its lowest proposed path had no saddle. Any further barrier is the height of a pose on that path over the lowest one.", "rev-vdW-DF2": [-1.95, 0.56, 7.8, 8.7, 9.3], "r²SCAN+rVV10": [-2.23, 0.47, 8.8, 9.5, 10.0], "optB88-vdW": [-2.04, 0.62, 7.2, 8.2, 8.8], "RPBE": [-1.79, 0.61, 7.3, 8.3, 8.9], "log10_prefactor": 13.6}, {"step": "Mo(cyclo[CCHCHCHCHCH])(C6H6)* → Mo(C6H6)* + cyclo[CCHCHCHCHCH]*", "note": "Its top isn't a converged saddle, but is held where a learned potential's was.", "rev-vdW-DF2": [-1.55, 5.4, 6.7, 7.6], "r²SCAN+rVV10": [-1.63, 0.77, 4.5, 5.9, 6.9], "optB88-vdW": [-1.39, 0.67, 5.6, 6.9, 7.7], "RPBE": [-1.75, 0.64, 5.9, 7.1, 7.9], "log10_prefactor": 12.7}, {"step": "Mo(C6H6)* → Mo(cyclo[CCHCHCHCHCH])* + H*", "rev-vdW-DF2": [-0.16, 1.92, -5.6, -2.3, 0.0], "r²SCAN+rVV10": [-0.24, 2.02, -6.7, -3.2, -0.8], "optB88-vdW": [-0.17, 1.93, -5.7, -2.4, -0.1], "RPBE": [-0.12, 1.96, -6.0, -2.7, -0.3], "bonds_at_the_saddle": "C–H 1.84 Å", "log10_prefactor": 14.6}, {"step": "Mo(cyclo[CCHCHCHCHCH])* → Mo* + cyclo[CCHCHCHCHCH]*", "note": "Its top is the highest of several saddles.", "rev-vdW-DF2": [1.58, 1.76, -4.9, -1.6, 0.7], "r²SCAN+rVV10": [1.67, 1.9, -6.3, -2.8, -0.4], "optB88-vdW": [1.35, 1.62, -3.4, -0.4, 1.7], "RPBE": [0.93, 1.71, -4.3, -1.2, 1.1], "bonds_at_the_saddle": "Mo–C 2.37 Å", "log10_prefactor": 13.9}, {"step": "cyclo[CCHCHCHCHCH]* + H* → C6H6*", "times": "2", "rev-vdW-DF2": [0.31, 1.61, -3.4, -0.5, 1.5], "r²SCAN+rVV10": [0.42, 1.77, -5.1, -1.9, 0.3], "optB88-vdW": [0.4, 1.7, -4.4, -1.4, 0.8], "RPBE": [0.83, 1.71, -4.5, -1.4, 0.7], "bonds_at_the_saddle": "C–H 1.39 Å", "log10_prefactor": 13.6}, {"step": "C6H6* → C6H6(g)", "times": "2", "rev-vdW-DF2": [0.87, 0.87, 8.4, 9.9, 10.9], "r²SCAN+rVV10": [0.94, 0.94, 7.6, 9.2, 10.3], "optB88-vdW": [0.87, 0.87, 8.3, 9.8, 10.9], "RPBE": [-0.23, 0.0, 13.0, 13.1, 13.1], "log10_prefactor": 17.5}, {"step": "Mo* → Mo(s)", "reaction_energy_eV": {"rev-vdW-DF2": -0.7, "r²SCAN+rVV10": -0.64, "optB88-vdW": -0.71, "RPBE": -0.48}}, {"step": "1/2 Mo(s) + Si* → 1/2 MoSi2(s)", "times": "2", "reaction_energy_eV": {"rev-vdW-DF2": -0.72, "r²SCAN+rVV10": -0.85, "optB88-vdW": -0.66, "RPBE": -0.72}}]}, {"dose": "SiH4", "sum": "2 SiH4(g) → 4 H2(g) + 2 Si*", "steps": [{"step": "SiH4(g) → SiH4*", "times": "2", "rev-vdW-DF2": [-0.23, 0.0, 5.2, 5.1, 5.1], "r²SCAN+rVV10": [-0.22, 0.0, 5.2, 5.1, 5.1], "optB88-vdW": [-0.28, 0.0, 5.2, 5.1, 5.1], "RPBE": [0.1, 0.1, 3.1, 3.6, 3.9]}, {"step": "SiH4* → SiH3* + H*", "times": "2", "rev-vdW-DF2": [-1.08, 0.46, 6.4, 7.2, 7.7], "r²SCAN+rVV10": [-1.25, 0.39, 7.2, 7.8, 8.3], "optB88-vdW": [-1.06, 0.55, 5.5, 6.4, 7.0], "RPBE": [-1.09, 0.6, 5.0, 6.0, 6.7], "bonds_at_the_saddle": "Si–H 1.83 Å", "log10_prefactor": 11.2}, {"step": "SiH3* → SiH2* + H*", "times": "2", "rev-vdW-DF2": [-0.35, 0.28, 8.9, 9.3, 9.6], "r²SCAN+rVV10": [-0.47, 0.24, 9.2, 9.6, 9.9], "optB88-vdW": [-0.28, 0.4, 7.5, 8.2, 8.7], "RPBE": [-0.2, 0.49, 6.6, 7.4, 8.0], "bonds_at_the_saddle": "Si–H 1.99 Å", "log10_prefactor": 11.7}, {"step": "SiH2* → SiH* + H*", "times": "2", "rev-vdW-DF2": [-0.22, 0.57, 6.9, 7.9, 8.6], "r²SCAN+rVV10": [-0.29, 0.65, 6.1, 7.3, 8.1], "optB88-vdW": [-0.13, 0.63, 6.4, 7.4, 8.2], "RPBE": [-0.25, 0.64, 6.2, 7.3, 8.1], "bonds_at_the_saddle": "Si–H 2.00 Å", "log10_prefactor": 13.0}, {"step": "SiH* → Si* + H*", "times": "2", "rev-vdW-DF2": [-0.4, 0.44, 8.8, 9.6, 10.1], "r²SCAN+rVV10": [-0.34, 0.53, 7.9, 8.8, 9.5], "optB88-vdW": [-0.42, 0.46, 8.6, 9.4, 10.0], "RPBE": [-0.44, 0.44, 8.8, 9.6, 10.1], "bonds_at_the_saddle": "Si–H 1.57 Å", "log10_prefactor": 13.4}, {"step": "2 H* → H2*", "times": "4", "rev-vdW-DF2": [0.98, 1.68, -3.9, -0.9, 1.2], "r²SCAN+rVV10": [1.19, 1.86, -5.8, -2.5, -0.1], "optB88-vdW": [1.0, 1.76, -4.7, -1.6, 0.6], "RPBE": [0.97, 1.75, -4.6, -1.5, 0.7], "bonds_at_the_saddle": "H–H 0.95 Å", "log10_prefactor": 13.8}, {"step": "H2* → H2(g)", "times": "4", "rev-vdW-DF2": [0.06, 0.06, 11.5, 11.4, 11.4], "r²SCAN+rVV10": [0.06, 0.06, 11.5, 11.5, 11.4], "optB88-vdW": [0.08, 0.08, 11.3, 11.3, 11.2], "RPBE": [-0.02, 0.0, 12.3, 12.1, 12.0], "log10_prefactor": 12.0}]}]}, "competing_reactions": {"fastest_steps_of_each_reactant_and_ligand": {"Mo(C6H6)2*": [{"step": "Mo(C6H6)2* → Mo(cyclo[CCHCHCHCHCH])(C6H6)* + H*", "values": "as above"}, {"step": "Mo(C6H6)2* → Mo(C6H6)2(g)", "rev-vdW-DF2": [1.04, 1.04, 6.9, 8.6, 9.8], "r²SCAN+rVV10": [1.11, 1.11, 6.2, 8.0, 9.2], "optB88-vdW": [1.15, 1.15, 5.8, 7.7, 8.9], "RPBE": [-0.18, 0.0, 13.0, 13.1, 13.1], "log10_prefactor": 17.8}, {"step": "Mo(C6H6)2* → Mo(C6H6)* + C6H6*", "note": "Its top isn't a converged saddle, but is held where a learned potential's was.", "rev-vdW-DF2": [-3.19, -8.3, -4.6, -1.9], "r²SCAN+rVV10": [-3.44, 2.14, -8.7, -4.9, -2.2], "optB88-vdW": [-3.04, 2.06, -7.8, -4.2, -1.6], "RPBE": [-2.7, 2.03, -7.5, -3.9, -1.4], "log10_prefactor": 14.0}], "SiH4*": [{"step": "SiH4* → SiH4(g)", "rev-vdW-DF2": [0.23, 0.23, 11.5, 11.7, 11.8], "r²SCAN+rVV10": [0.22, 0.22, 11.5, 11.8, 11.9], "optB88-vdW": [0.28, 0.28, 11.0, 11.3, 11.5], "RPBE": [-0.1, 0.0, 13.0, 13.1, 13.1], "log10_prefactor": 13.7}, {"step": "SiH4* → SiH3* + H*", "values": "as above"}], "H2*": [{"step": "H2* → H2(g)", "values": "as above"}, {"step": "H2* → 2 H*", "rev-vdW-DF2": [-0.98, 0.7, 3.0, 4.2, 4.9], "r²SCAN+rVV10": [-1.19, 0.66, 3.4, 4.5, 5.2], "optB88-vdW": [-1.0, 0.76, 2.4, 3.6, 4.5], "RPBE": [-0.97, 0.78, 2.2, 3.4, 4.3], "bonds_at_the_saddle": "H–H 0.95 Å", "log10_prefactor": 10.3}], "C6H6*": [{"step": "C6H6* → C6H6(g)", "values": "as above"}, {"step": "C6H6* → cyclo[CCHCHCHCHCH]* + H*", "rev-vdW-DF2": [-0.31, 1.3, 2.0, 4.3, 5.8], "r²SCAN+rVV10": [-0.42, 1.35, 1.5, 3.8, 5.4], "optB88-vdW": [-0.4, 1.31, 1.9, 4.1, 5.7], "RPBE": [-0.83, 0.88, 6.5, 7.9, 8.9], "bonds_at_the_saddle": "C–H 1.39 Å", "log10_prefactor": 15.7}]}, "the_precursor_alone": {"about": "One dose and purge of the precursor on the clean face at 400 °C, in rev-vdW-DF2's simulation.", "gases_given_off_less_taken_up_per_nm2": {"Mo(C6H6)2(g)": -2.3, "C6H6(g)": 2.2, "H2(g)": 1.2}, "left_on_each_nm2": {"Mo(cyclo[CCHCHCHCHCH])*": 2.4, "H*": 0.083, "cyclo[CCHCHCHCHCH]*": 0.078}, "one_of_its_routes": "Mo(C6H6)2(g) → Mo(cyclo[CCHCHCHCHCH])* + C6H6(g) + 1/2 H2(g)", "steps": [{"step": "Mo(C6H6)2(g) → Mo(C6H6)2*", "values": "as above"}, {"step": "Mo(C6H6)2* → Mo(cyclo[CCHCHCHCHCH])(C6H6)* + H*", "values": "as above"}, {"step": "Mo(cyclo[CCHCHCHCHCH])(C6H6)* → Mo(C6H6)* + cyclo[CCHCHCHCHCH]*", "values": "as above"}, {"step": "Mo(C6H6)* → Mo(cyclo[CCHCHCHCHCH])* + H*", "values": "as above"}, {"step": "cyclo[CCHCHCHCHCH]* + H* → C6H6*", "values": "as above"}, {"step": "C6H6* → C6H6(g)", "values": "as above"}, {"step": "2 H* → H2*", "times": "1/2", "values": "as above"}, {"step": "H2* → H2(g)", "times": "1/2", "values": "as above"}]}, "by_thermodynamics": {"about": "Each reactant's most favourable overall reaction by itself or with the film, whatever its rate, among the calculated solids and this network's gases, by rev-vdW-DF2's free energy at 300 °C.", "Mo(C6H6)2": {"reaction": "8/3 MoSi2(s) + Mo(C6H6)2(g) → 11/3 MoC(s) + 16/3 SiC(s) + 3 CH4(g)", "electronic energy, and free energy at 200, 300 and 400 °C with each gas at 1 bar, in eV": {"rev-vdW-DF2": [-5.93, -7.23, -7.42, -7.61], "r²SCAN+rVV10": [-6.38, -7.68, -7.87, -8.06], "optB88-vdW": [-6.71, -8.01, -8.2, -8.39], "RPBE": [-3.21, -4.51, -4.71, -4.9]}, "agreement": "The functionals agree on the sign at 300 °C, where they differ by up to 3.49 eV, or 50% of its mean size."}, "SiH4": {"reaction": "SiH4(g) → Si(s) + 2 H2(g)", "electronic energy, and free energy at 200, 300 and 400 °C with each gas at 1 bar, in eV": {"rev-vdW-DF2": [-0.24, -0.74, -0.84, -0.94], "r²SCAN+rVV10": [-0.18, -0.78, -0.88], "optB88-vdW": [-0.2, -0.7, -0.8, -0.9], "RPBE": [0.0, -0.51, -0.6, -0.7]}}, "H2": "none"}, "decomposition_in_the_gas": {"method": "Single points in Gaussian bases in our DFT code, on PBE0-D3(BJ) structures, for the single steps that a search with the learned potential OrbMol-v2 found likeliest. Saddles have transition-state theory's rates, and bonds that break without one a ceiling, from rejoining at every collision. The rates are for 10 Pa of the vapour in 100 Pa of N2, and are forward ones alone, so less is lost where the products rejoin. Surfaces, chains and routes of several steps aren't counted, and can be far faster. Against 5 measured rates of silanes' and aluminium alkyls' eliminations at high pressure, the rates were off by a mean factor of 18.1 in ωB97M-V, 19.8 in PBE0-D3(BJ) and 86.0 in r²SCAN-D4. As free-energy barriers, in ωB97M-V, 8 differences between them of over 0.2 eV (0.68 on average) were 29% off, and 100% had the right sign. So ωB97M-V missed our pass mark (tenfold, with differences under 50% off and 85% right in sign). No transition metal's rate was checked, nor the slowing at low pressure. These rates aren't in the simulation.", "Mo(C6H6)2": {"fastest_at_400_°C": "Mo(C6H6)2 → Mo(C6H6) + C6H6", "doubts": ["Some of these results are doubtful; see the notes after them."], "log10 of a ceiling on the calculated channels' forward rate per second at 200, 300 and 400 °C": {"ωB97M-V": [-17.1, -10.8, -6.5], "PBE0-D3(BJ)": [-18.5, -12.0, -7.5], "r²SCAN-D4": [-19.0, -12.4, -7.8], "ωB97M(2)": [-22.4, -15.2, -10.2], "CCSD(T)": [-21.3, -14.3, -9.4]}, "notes_on_the_results": {"doubts": ["ωB97M-V's energy of Mo(C6H6)2 → Mo(C6H6) + C6H6 is 38 kJ/mol below CCSD(T)'s 370 (both electronic), so the main value is unsure."]}}, "SiH4": {"fastest_at_400_°C": "SiH4 → SiH2 + H2", "doubts": ["This molecule is one of the check's. At 837 °C and high pressure, ωB97M-V's rate for single molecules is 7.4 times too slow."], "log10 of the calculated channels' forward rate per second at 200, 300 and 400 °C": {"ωB97M-V": [-13.9, -9.4, -6.3], "PBE0-D3(BJ)": [-14.8, -10.2, -6.9], "r²SCAN-D4": [-15.2, -10.5, -7.2], "ωB97M(2)": [-14.9, -10.2, -7.0], "CCSD(T)": [-14.4, -9.8, -6.7]}}, "H2": {"fastest_at_400_°C": "H2 → 2 H", "log10 of a ceiling on the calculated channels' forward rate per second at 200, 300 and 400 °C": {"ωB97M-V": [-39.8, -31.6, -25.8], "PBE0-D3(BJ)": [-38.0, -30.1, -24.5], "r²SCAN-D4": [-39.4, -31.3, -25.6], "ωB97M(2)": [-39.8, -31.6, -25.8], "CCSD(T)": [-40.2, -31.9, -26.1]}}}}, "simulated_growth": {"about": "Simulated every 25 °C. Growth is the metal's atoms a nm² in the last cycle, and counts from 0.15. It's unlimited, as in chemical vapour deposition, if it's over 30 or if a dose of the precursor by itself still deposits over a quarter as much after 200 to 1,900 s of it, on the shared steps, which lack any traps or routes that this cycle's add. That deposit may then still be changing, by tenfold or more. What one reactant deposits otherwise is named at about that share, and etching is a net loss of the metal. Such rates assume an endless supply of gas. Self-limited growth needn't be saturated, since the cycle may clear the residues that stop a reactant by itself. A window is where growth is self-limited, the metal's share of the deposit is within 9 at.% of the film's, the precursor doesn't go on depositing with its residues, and no foreign solid is named. One is named only if it's favoured at the end of every dose (in unlimited growth, of the precursor's), among the elements and the incomplete set of compounds, nearly all binary, that were calculated. The face also has to hold over one atom a nm² of each of its foreign elements, even if only in whole ligands, so a solid may be favoured within a window too. Of several, the one that gains most for each of its atoms is named, though another may be more stable. All four functionals put every checked deposition from a halide, a carbonyl or RuO4 too far uphill, by about half of its enthalpy's mean size, so a lack of growth, or etching, may be false even where they agree.", "doubt": "Any metal from the precursor by itself grows at this compound face's rates, though it would soon cover the face, so such growth may be false. The precursor's carbon has no sink in the model's main runs, so any that stays shuts the face, and limits the growth by assumption. A lack of deposition by the precursor alone, or a window's upper end, is therefore no sign that it's stable. In the other limit, if its carbon can also become graphite with no barrier, which may be too easy, the precursor alone still stops up to 650 °C in rev-vdW-DF2. Other residues, or fragments that don't reach bare C, can still shut the face, so that is no sign of stability either. Near or below the simulated amounts of Si*, DFT's layers rebuild the face or react, so their saturation is unsure, and a real face may go on reacting. Whether rev-vdW-DF2 has a window rests on which adsorbates are assumed to crowd each other.", "rev-vdW-DF2": {"outcomes": {"50 to 200 °C": "no growth of MoSi2", "225 to 275 °C": "no growth of MoSi2, with solid SiC favoured", "300 to 350 °C": "self-limited growth, with solid SiC favoured", "375 to 650 °C": "self-limited growth"}, "°C": [100, 150, 200, 250, 300, 350, 400], "Mo in a cycle": [0, 0, 0, 0.013, 0.32, 1.6, 2.8], "Si in a cycle": [0, 0, 0, 0.026, 0.65, 3.3, 5.6], "Mo from the precursor alone, with no sink for its carbon": [0, 0, 0, 0, 0, 0, 0], "Mo from the precursor alone, if its residues can form solids, and its carbon graphite, with no barrier": [0, 0, 0, 0, 0, 0, 0], "C left in broken ligands by its first dose": [7.8, 7.8, 7.8, 7.7, 7.0, 8.1, 14], "at_275_°C_where_the_cycles_give_no_growth": {"left_on_each_nm2": {"Si*": 7.3, "Mo(C6H6)*": 2.0, "H*": 1.5, "Mo(cyclo[CCHCHCHCHCH])*": 0.44}, "most_limiting_step": "Mo(C6H6)* → Mo(cyclo[CCHCHCHCHCH])* + H*, in the dose and purge of SiH4. Its barrier on the bare face is 1.92 eV. Made ten times faster both ways, it raises the growth a few cycles later from 0.074 to 0.24, the most of 12 tried that pile up no residue. Over the last 20 of 200 more cycles the mean growth is 0.23 with that haste, and 0.074 without."}}, "r²SCAN+rVV10": {"outcomes": {"50 to 250 °C": "no growth of MoSi2", "275 to 300 °C": "no growth of MoSi2, with solid SiC favoured", "325 to 375 °C": "self-limited growth, with solid SiC favoured", "400 to 450 °C": "self-limited growth", "475 to 550 °C": "self-limited growth, with solid SiC favoured", "575 to 650 °C": "self-limited growth"}, "°C": [100, 150, 200, 250, 300, 350, 400], "Mo in a cycle": [0, 0, 0, 0, 0.038, 0.55, 1.7], "Si in a cycle": [0, 0, 0, 0, 0.077, 1.1, 3.4], "Mo from the precursor alone, with no sink for its carbon": [0, 0, 0, 0, 0, 0.0071, 0], "Mo from the precursor alone, if its residues can form solids, and its carbon graphite, with no barrier": [0, 0, 0, 0, 0, 0.0071, 0], "C left in broken ligands by its first dose": [7.8, 7.8, 7.8, 7.8, 7.8, 7.5, 11], "at_300_°C_where_the_cycles_give_no_growth": {"left_on_each_nm2": {"Si*": 16, "Mo(C6H6)*": 1.7, "Mo(cyclo[CCHCHCHCHCH])*": 0.77}, "most_limiting_step": "Mo(C6H6)* → Mo(cyclo[CCHCHCHCHCH])* + H*, in the dose and purge of SiH4. Its barrier on the bare face is 2.02 eV. Made ten times faster both ways, it raises the growth a few cycles later from 0.038 to 0.09, the most of 12 tried that pile up no residue. Over the last 20 of 200 more cycles the mean growth is 0.087 with that haste, and 0.038 without."}}, "optB88-vdW": {"outcomes": {"50 to 200 °C": "no growth of MoSi2", "225 to 275 °C": "no growth of MoSi2, with solid SiC favoured", "300 to 350 °C": "self-limited growth, with solid SiC favoured", "375 to 650 °C": "self-limited growth"}, "°C": [100, 150, 200, 250, 300, 350, 400], "Mo in a cycle": [0, 0, 0, 0.013, 0.32, 1.5, 2.6], "Si in a cycle": [0, 0, 0, 0.026, 0.64, 2.9, 5.2], "Mo from the precursor alone, with no sink for its carbon": [0, 0, 0, 0, 0, 0, 0], "Mo from the precursor alone, if its residues can form solids, and its carbon graphite, with no barrier": [0, 0, 0, 0, 0, 0, 0], "C left in broken ligands by its first dose": [7.8, 7.8, 7.8, 7.8, 7.9, 9.3, 15], "at_275_°C_where_the_cycles_give_no_growth": {"left_on_each_nm2": {"Si*": 7.3, "H*": 1.8, "Mo(C6H6)*": 1.7, "cyclo[CCHCHCHCHCH]*": 0.81}, "most_limiting_step": "Mo(C6H6)* → Mo* + C6H6*, in the dose and purge of SiH4. Its barrier on the bare face is 1.90 eV. Made ten times faster both ways, it raises the growth a few cycles later from 0.073 to 0.22, the most of 13 tried that pile up no residue. Over the last 20 of 200 more cycles the mean growth is 0.21 with that haste, and 0.073 without. It makes a bare adatom, which real growth may not need."}}, "RPBE": {"outcomes": {"50 to 650 °C": "no growth of MoSi2"}, "°C": [100, 150, 200, 250, 300, 350, 400], "Mo in a cycle": [0, 0, 0, 0, 0, 0, 0], "Si in a cycle": [0, 0, 0, 0, 0, 0, 0], "Mo from the precursor alone, with no sink for its carbon": [0, 0, 0, 0, 0, 0, 0], "Mo from the precursor alone, if its residues can form solids, and its carbon graphite, with no barrier": [0, 0, 0, 0, 0, 0, 0], "C left in broken ligands by its first dose": [0, 0, 0, 0, 0, 0, 0], "at_400_°C_where_the_cycles_give_no_growth": {"left_on_each_nm2": {"Si*": 6.4, "H*": 0.22}, "most_limiting_step": "Mo(C6H6)2* → Mo(cyclo[CCHCHCHCHCH])(C6H6)* + H*, in the dose and purge of Mo(C6H6)2. Its barrier on the bare face is 0.61 eV. Made ten times faster both ways, it raises the growth a few cycles later from 1.3e-05 to 0.00013, the most of 11 tried that pile up no residue. Over the last 20 of 200 more cycles the mean growth is 0.00013 with that haste, and 1.3e-05 without."}}, "rev-vdW-DF2, if every adsorbate crowds every other": {"50 to 200 °C": "no growth of MoSi2", "225 to 275 °C": "no growth of MoSi2, with solid SiC favoured", "300 °C": "self-limited growth, with solid SiC favoured", "325 to 650 °C": "no growth of MoSi2"}}, "one_simulated_cycle": {"about": "Cycle 100 of rev-vdW-DF2's simulation at 400 °C, on each nm². Only the largest amounts are given.", "doses": [{"dose": "Mo(C6H6)2", "gases_given_off_less_taken_up": {"C6H6(g)": 4.1, "Mo(C6H6)2(g)": -2.8, "H2(g)": 0.81}, "left_after_its_purge": {"Si*": 3.5, "cyclo[CCHCHCHCHCH]*": 1.5}, "change_in_solids": {"MoSi2(s)": 2.8}}, {"dose": "SiH4", "gases_given_off_less_taken_up": {"H2(g)": 10, "SiH4(g)": -5.6, "C6H6(g)": 1.5}, "left_after_its_purge": {"Si*": 9.1, "H*": 0.092}, "change_in_solids": {}}, {"dose": "H2", "gases_given_off_less_taken_up": {}, "left_after_its_purge": {"Si*": 9.1, "H*": 0.097}, "change_in_solids": {}}]}, "simulated_window_up_to_400_°C": {"rev-vdW-DF2": "375 to 400 °C", "r²SCAN+rVV10": "400 °C", "optB88-vdW": "375 to 400 °C", "RPBE": "none", "agreement": "The functionals disagree on whether there is one.", "rev-vdW-DF2, if every adsorbate crowds every other": "none", "what the precursor's own deposition leaves of each window if its carbon can also become graphite with no barrier": {"rev-vdW-DF2": "375 to 400 °C", "r²SCAN+rVV10": "400 °C", "optB88-vdW": "375 to 400 °C"}, "caveat": "Within rev-vdW-DF2's window, a long dose of the precursor by itself favours solid C. It might go on decomposing on that solid, which the model can't show, so a real window may end far lower.", "solids_within_a_cycle": "At 400 °C rev-vdW-DF2 favours solid C after Mo(C6H6)2, by 0.57 eV an atom. The model keeps such atoms on top, for another dose to remove, so a real film may be less pure, or that solid.", "self-limited growth, without the window's other conditions": {"rev-vdW-DF2": "300 to 400 °C", "r²SCAN+rVV10": "325 to 400 °C", "optB88-vdW": "300 to 400 °C", "RPBE": "none"}}}